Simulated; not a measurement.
{"formula": "Zr6CuAs2", "space_group": "P-62m", "property": "surface energy and work function", "of": {"face": "(1 0 -1 0)", "termination": "Zr, with As at 0.51 Å, Zr at 1.05 Å and Zr2Cu at 2.66 Å beneath it as cut"}, "method": {"name": "r²SCAN on a slab", "program": "dft", "known_error": "In our r²SCAN tests, work functions were 0.2 eV too low on average and up to 0.7 (37 faces of 16 crystals), and five elements' mean surface energies within 21% of measurement; compounds' are untested."}, "notes": ["The surface stress is rough: in our test on one face of a metal, it went from 0.8 to 1.9 N/m with the mesh and the thickness.", "The cut breaks 21.8 Zr–As (2.84 to 2.91 Å) and 14.5 Zr–Zr (3.12 Å) bonds per nm², for the two new faces together.", "The slab is bare and stoichiometric. A learned potential (PET-OMat) chose its cut and starting positions, from which r²SCAN relaxed it. A reconstruction may have been missed, and no other thickness was tried."], "structure": {"cell": {"a": 7.449, "c": 3.703}, "sites": [["Zr", "3f", 0.4124, 0, 0], ["Zr", "3g", 0.7497, 0, 0.5], ["Cu", "1a", 0, 0, 0], ["As", "2d", "1/3", "2/3", 0.5]], "relaxed_in": "r²SCAN", "starting_structure": "a calculated one from the Alexandria database", "slab": {"atoms": 18, "thickness_A": 12.9, "surface_cell": {"a": 3.7, "b": 7.45, "gamma": 90.0}}}, "values": {"surface_energy_J_per_m2": 1.69, "work_function_eV": 3.67, "tensile_surface_stress_averaged_over_directions_N_per_m": 0.2, "outer_atoms_move_out_from_slab_middle_A": {"Zr": -0.3}}, "ground_state": {"method": "r²SCAN", "program": "dft", "energy_above_hull_meV_per_atom": 21, "magnetic_order": "none"}, "run_times": {"this_property": ["The learned potential PET-OMat, first guess at the structure, which DFT may not use (9 atoms): 8 s on 4 vCPUs (AMD EPYC).", "The learned potential PET-OMat, screening and relaxations of candidate slabs, 3 runs (at most 112 atoms): from 27 s (1 face) to 2.9 min (9 faces) on 16 vCPUs (AMD EPYC), summing to 4.0 min.", "r²SCAN relaxation in a fixed cell, 3 runs (cell with vacuum): from 36 s (27 atoms, 25 k-points, 7 steps) to 81 s (27 atoms, 30 k-points, 5 steps) on 16 vCPUs (Intel Xeon), summing to 2.9 min.", "r²SCAN single point, 3 runs (cell with vacuum): from 25 s (27 atoms, 64 k-points) to 1.8 min (27 atoms, 75 k-points) on 16 vCPUs, summing to 2.7 min.", "r²SCAN single point, 3 runs (9 atoms): from 50 s (1,152 k-points) to 2.1 min (1,350 k-points) on 4 vCPUs (AMD EPYC), summing to 4.9 min.", "Together these used 2.9 vCPU-hours.", "These runs were for 3 cuts of its faces together."]}}